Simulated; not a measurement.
{"formula": "C4H14I6N2Pb", "space_group": "P2_1/c", "property": "electric field gradients and quadrupole couplings", "method": {"name": "r²SCAN+rVV10", "program": "dft", "known_error": "In our tests on 74 crystals, 83 quadrupole couplings of various elements lay typically 10% from the measured ones, and within 25% four times in five, though small ones can be far off."}, "notes": ["The gradients are for atoms at rest. Vzz is the tensor's principal value of largest size. A coupling is the size of eQVzz/h, for the isotope's tabulated quadrupole moment Q (Stone, IAEA, INDC(NDS)-0833, 2021). A site's number counts its element's sites in the structure's order.", "Spin–orbit coupling is left out, which can move the gradients at and beside Pb and I. In our tests it moved some heavy elements' by next to nothing, and Bi's in Bi₂Se₃ by over half.", "We haven't compared a gradient at Pb with measurement, so the known error doesn't cover it.", "Our tests had no ²H, and no ¹⁴N in a molecule. Where water or a CH₃, NH₃ or NH₄ group turns, a measured coupling is an average, and can be far smaller.", "The remaining notes are on the crystal's structure and ground state.", "Without spin–orbit coupling, the gap in r²SCAN+rVV10 of a halide of Tl or Pb is typically about 10% too narrow.", "With spin–orbit coupling a gap in r²SCAN+rVV10 is usually too narrow, so it needn't be nearer the real one than the gap without."], "caution": "The crystal's structure or ground state is in some doubt; see the notes after the results.", "values": {"sites": {"N": {"Vzz_1e21_V_per_m2": 1.49, "asymmetry": 0.35, "isotope": "14N", "quadrupole_coupling_size_MHz": 0.734, "highest_NQR_line_MHz": 0.615}, "H1": {"Vzz_1e21_V_per_m2": 3.02, "asymmetry": 0.03, "isotope": "2H", "quadrupole_coupling_size_MHz": 0.209, "highest_NQR_line_MHz": 0.158}, "H2": {"Vzz_1e21_V_per_m2": 2.77, "asymmetry": 0.02, "isotope": "2H", "quadrupole_coupling_size_MHz": 0.191, "highest_NQR_line_MHz": 0.144}, "H3": {"Vzz_1e21_V_per_m2": 2.74, "asymmetry": 0.03, "isotope": "2H", "quadrupole_coupling_size_MHz": 0.19, "highest_NQR_line_MHz": 0.143}, "H4": {"Vzz_1e21_V_per_m2": 2.7, "asymmetry": 0.03, "isotope": "2H", "quadrupole_coupling_size_MHz": 0.186, "highest_NQR_line_MHz": 0.141}, "H5": {"Vzz_1e21_V_per_m2": 2.66, "asymmetry": 0.08, "isotope": "2H", "quadrupole_coupling_size_MHz": 0.184, "highest_NQR_line_MHz": 0.141}, "H6": {"Vzz_1e21_V_per_m2": 2.7, "asymmetry": 0.03, "isotope": "2H", "quadrupole_coupling_size_MHz": 0.187, "highest_NQR_line_MHz": 0.141}, "H7": {"Vzz_1e21_V_per_m2": 2.63, "asymmetry": 0.07, "isotope": "2H", "quadrupole_coupling_size_MHz": 0.182, "highest_NQR_line_MHz": 0.14}, "Pb": {"Vzz_1e21_V_per_m2": -14.3, "asymmetry": 0.19}, "C1": {"Vzz_1e21_V_per_m2": 4.16, "asymmetry": 0.3}, "C2": {"Vzz_1e21_V_per_m2": 3.28, "asymmetry": 0.44}, "I1": {"Vzz_1e21_V_per_m2": 26.6, "asymmetry": 0.35, "Vzz_axis": "at 81° to the line to its nearest atom, an H", "isotope": "127I", "quadrupole_coupling_size_MHz": 442, "highest_NQR_line_MHz": 130}, "I2": {"Vzz_1e21_V_per_m2": 15.5, "asymmetry": 0.35, "Vzz_axis": "at 90° to the line to its nearest atom, an H", "isotope": "127I", "quadrupole_coupling_size_MHz": 257, "highest_NQR_line_MHz": 75.5}, "I3": {"Vzz_1e21_V_per_m2": 112, "asymmetry": 0.05, "Vzz_axis": "towards a neighbouring C", "isotope": "127I", "quadrupole_coupling_size_MHz": 1869, "highest_NQR_line_MHz": 561}}}, "structure": {"cell": {"a": 12.493, "b": 8.805, "c": 8.626, "beta": 97.93}, "sites": [["N", "4e", 0.2086, 0.0255, 0.6162], ["H", "4e", 0.1462, 0.5437, 0.0691], ["H", "4e", 0.1948, 0.1342, 0.5719], ["H", "4e", 0.2093, 0.0336, 0.7362], ["H", "4e", 0.2844, 0.7315, 0.6287], ["H", "4e", 0.3069, 0.5437, 0.951], ["H", "4e", 0.3554, 0.6643, 0.2895], ["H", "4e", 0.3744, 0.0569, 0.6139], ["Pb", "2a", 0, 0, 0], ["C", "4e", 0.3149, 0.5313, 0.078], ["C", "4e", 0.3431, 0.6788, 0.1628], ["I", "4e", 0.0557, 0.6981, 0.8155], ["I", "4e", 0.2484, 0.0932, 0.0279], ["I", "4e", 0.4941, 0.7375, 0.6033]], "relaxed_in": "r²SCAN+rVV10", "starting_structure": "a measured one from the Crystallography Open Database"}, "ground_state": {"method": "r²SCAN+rVV10", "program": "dft", "energy_above_hull_meV_per_atom": 78, "magnetic_order": "none"}, "notes_on_the_results": {"notes": ["By Löwdin's projections, I1's p orbital along the axis of Vzz holds 1.65 electrons, and the two across it 1.91 each on average; I2's p orbital along the axis of Vzz holds 1.73 electrons, and the two across it 1.88 each on average; I3's p orbital along the axis of Vzz holds 1.10 electrons, and the two across it 1.96 each on average. These counts move charge from anions to cations, so they compare only between sites with like neighbours, and to about 0.03 electron. In our tests such counts followed large changes of a gradient, but not always those of about 10%.", "The remaining notes are on the crystal's structure and ground state.", "The ground state's band edges weren't searched for again with spin–orbit coupling, so its gap with that may be too wide."]}, "run_times": {"this_property": ["r²SCAN+rVV10 single point with electric field gradients (54 atoms, 48 k-points): 31 s on 16 vCPUs (AMD EPYC).", "r²SCAN+rVV10 single point (54 atoms, 48 k-points): 52 s on 16 vCPUs (AMD EPYC).", "Together these used 22 vCPU-minutes."]}}